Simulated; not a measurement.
{"formula": "Re", "space_group": "P6_3/mmc", "property": "formation and cohesive energy", "units": {"cohesive energy": "eV per atom"}, "notes": ["The measured volume is a single paper's, mostly at room temperature, and other papers' can differ from it by 1 or 2%.", "These energies are for 0 K, without zero-point motion, and without spin–orbit coupling unless their method names it.", "The starting structure is a measured one from the Crystallography Open Database, with 2 atoms in the primitive cell.", "A method without structure_from relaxed the crystal itself. Its time sums all of its runs on this crystal, with any search of magnetic orders. A method with structure_from starts from that ground state, whose runs its time leaves out, and so does one with relaxed_again_from, which then relaxes the crystal by its own method. Runs on elements and free atoms, which many crystals share, are mostly left out too. Machines differ, so like runs' times can differ severalfold. K-points are counted before symmetry."], "calculated": {"meta-GGAs": [{"method": "r²SCAN", "program": "our DFT code", "values": {"cohesive energy": 7.54}, "volume_above_measured_percent": -0.1, "vCPU_hours": 0.053, "longest_run": "Our DFT code, r²SCAN relaxation (2 atoms, 8,640 k-points, 4 steps): 16 s on 4 vCPUs (AMD EPYC)"}, {"method": "r²SCAN", "program": "VASP 6.6.1", "values": {"cohesive energy": 7.39}, "volume_above_measured_percent": -0.2, "notes_on_the_results": {"notes": ["With this program's PAW files, the cohesive energies of rhenium and some actinides lie 0.1 eV per atom or more from another program's."]}}, {"method": "r²SCAN+rVV10", "program": "our DFT code", "values": {"cohesive energy": 8.0}, "volume_above_measured_percent": -0.8, "vCPU_hours": 0.074, "longest_run": "Our DFT code, r²SCAN+rVV10 relaxation (2 atoms, 8,640 k-points, 4 steps): 20 s on 4 vCPUs (AMD EPYC)"}]}, "without_a_value": [{"methods": ["AM05 in VASP"], "why": "Our set-up doesn't run it."}, {"methods": ["LAK in VASP"], "why": "Our set-up doesn't run it."}, {"methods": ["SCAN in VASP"], "why": "Our set-up doesn't run it."}, {"methods": ["OFR2 in VASP"], "why": "Our set-up doesn't run it."}]}